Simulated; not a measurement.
{"formula": "Ca3SiO", "space_group": "Pnma", "property": "Seebeck coefficient against doping and temperature", "of": {"carriers": "electrons"}, "method": {"name": "Boltzmann equation at a constant relaxation time, on r²SCAN's bands with spin–orbit coupling", "program": "The DFT code and BoltzTraP2 26.3.1", "known_error": "In our tests on 18 doped crystals with gaps under 1 eV in r²SCAN, it missed 76 measured coefficients by 24 μV/K in the median, and nine in ten by under 100. Our checks add no k-points between the lines that a note describes, so a value can occasionally be off by several times what they show, above all where many bands cross near an edge, as in a supercell."}, "notes": ["Each mass is that of one parabolic band with as many electrons and the same conductivity or Seebeck coefficient. Those are of the electrons alone, and count the undoped crystal's own among them.", "The values without an axis are for grains of all orientations side by side.", "While one sign of carrier conducts, the coefficient depends on how the relaxation time changes with energy, and not on its length. The second set of values has scattering in proportion to the density of states, which in doped crystals missed measurements by more, nearly always falling short, and sometimes had the wrong sign.", "The highest power factor is sought among the dopings of 10¹⁷ to 10²¹ per cm³ that give the coefficient the carriers' own sign, and leave the Fermi level within 0.5 eV of the gap.", "Doping only moves the Fermi level in the static crystal's bands, which is crude at 10²¹ per cm³. Phonon drag and polarons are left out, and whether the crystal can be so doped or so heated isn't calculated."], "caution": "Some of these results are doubtful; see the notes after them.", "structure": {"cell": {"a": 6.638, "b": 9.396, "c": 6.656}, "sites": [["Ca", "4c", -0.0016, 0.25, 0.035], ["Ca", "8d", 0.2366, 0.5177, 0.2634], ["Si", "4c", 0.0055, 0.25, 0.5009], ["O", "4a", 0, 0, 0]], "relaxed_in": "r²SCAN", "starting_structure": "a measured one from the Crystallography Open Database"}, "values": {"net_doping_per_cm3": [1e+18, 1e+19, 1e+20, 1e+21], "seebeck_coefficient_microvolt_per_K": {"300 K": [-349, -168, -58, null], "600 K": [-185, -258, -112, null], "900 K": [20, -176, -158, null]}, "seebeck_coefficient_with_scattering_by_density_of_states_microvolt_per_K": {"300 K": [-284, null, -13, null], "600 K": [-192, -185, -44, null], "900 K": [-34, -145, -78, null]}, "seebeck_coefficient_by_axis_microvolt_per_K": {"a": {"300 K": [-351, -170, -58, null], "600 K": [-194, -260, -113, null], "900 K": [12, -181, -158, null]}, "b": {"300 K": [null, null, -57, null], "600 K": [null, null, -111, null], "900 K": [null, null, -156, null]}, "c": {"300 K": [-352, -170, -58, null], "600 K": [-182, -260, -113, null], "900 K": [23, -175, -159, null]}}, "conductivity_over_relaxation_time_1e18_per_ohm_m_s": {"300 K": [null, null, 11, null], "600 K": [0.25, 1.3, 9.6, null], "900 K": [1.1, 1.5, 8.6, null]}, "conductivity_over_relaxation_time_by_axis_1e18_per_ohm_m_s": {"a": {"300 K": [0.18, 1.7, 11, null], "600 K": [0.25, 1.3, 9.8, null], "900 K": [1.1, 1.5, 8.7, null]}, "b": {"300 K": [null, null, 10, null], "600 K": [null, null, 9.5, null], "900 K": [null, null, 8.5, null]}, "c": {"300 K": [0.17, 1.6, 10, null], "600 K": [0.25, 1.3, 9.6, null], "900 K": [1.1, 1.5, 8.6, null]}}, "undoped_seebeck_coefficient_microvolt_per_K": {"300 K": -36, "600 K": 36, "900 K": 51}, "undoped_seebeck_coefficient_with_scattering_by_density_of_states_microvolt_per_K": {"300 K": null, "600 K": -39, "900 K": -13}, "undoped_seebeck_coefficient_by_axis_microvolt_per_K": {"a": {"300 K": -48, "600 K": 25, "900 K": 44}, "b": {"300 K": null, "600 K": null, "900 K": null}, "c": {"300 K": null, "600 K": 42, "900 K": 54}}, "undoped_conductivity_over_relaxation_time_1e18_per_ohm_m_s": {"300 K": null, "600 K": 0.22, "900 K": 1.2}, "undoped_conductivity_over_relaxation_time_by_axis_1e18_per_ohm_m_s": {"a": {"300 K": 0.0029, "600 K": 0.21, "900 K": 1.1}, "b": {"300 K": null, "600 K": null, "900 K": null}, "c": {"300 K": 0.0029, "600 K": 0.22, "900 K": 1.2}}, "undoped_carriers_of_each_sign_per_cm3": {"300 K": 8700000000000000.0, "600 K": 7.8e+17, "900 K": 5.1e+18}, "fermi_level_above_the_conduction_band_bottom_eV": {"300 K": [-0.04, 0.04, 0.17, null], "600 K": [-0.13, -0.02, 0.15, null], "900 K": [-0.15, -0.08, 0.12, null]}, "conductivity_mass_in_electron_masses": {"300 K": [null, null, 0.27, null], "600 K": [0.21, 0.22, 0.29, null], "900 K": [0.27, 0.27, 0.33, null]}, "seebeck_mass_in_electron_masses": {"300 K": [0.32, 0.34, 0.42, null], "600 K": [0.37, 0.38, 0.45, null], "900 K": [0.43, 0.43, 0.48, null]}, "highest_power_factor_over_relaxation_time_1e10_W_per_m_K2_s": {"300 K": null, "600 K": 12, "900 K": 22}, "doping_at_that_power_factor_per_cm3": {"300 K": null, "600 K": 6e+19, "900 K": 2e+20}, "seebeck_coefficient_at_that_power_factor_microvolt_per_K": {"300 K": null, "600 K": -139, "900 K": -131}, "gap_of_these_bands_eV": 0.32}, "ground_state": {"method": "r²SCAN", "program": "dft", "energy_above_hull_meV_per_atom": 0, "magnetic_order": "none"}, "notes_on_the_results": {"notes": ["The undoped crystal's own electrons and holes change the coefficient by 10 μV/K or more up to 10¹⁸ per cm³ at 600 K and up to 10¹⁹ at 900 K, and the second set's often at heavier doping and lower temperature too. Those values, of which some even have their sign reversed, hang on the gap, and on giving electrons and holes the same relaxation time. r²SCAN usually makes a gap too narrow. HSE06 gives these bands a gap of 0.62 eV.", "The bands have a gap of 0.32 eV, against a gap of 0.33 eV without spin–orbit coupling.", "Within 0.3 eV of their bottom, the conduction bands have minima at Γ (one valley, shared by 2 bands).", "The sums count the calculated bands' states within 1.2 eV of the band edges, with BoltzTraP2's limit on the Fermi function's argument (fd._FD_XMAX) set to 60. For the second set, our script finds the mean squared velocity at each energy in bins of 0.005 meV, on up to eight randomly shifted k-meshes.", "BoltzTraP2 interpolated the bands from 808 k-points that symmetry leaves distinct, and misses further points near the edges by about 2 meV. The crystal's lattice planes lie up to 9.4 Å apart, so each k-point near a band edge was put on a line of 12 across the zone, at right angles to those planes. As a check, the sums were repeated with lines of half as many, and with a Fourier series that is smoother from one line to the next, each time with other random shifts. That changes the given tables of Seebeck coefficients and conductivities by 5% or less, with a coefficient's size taken as at least 86 μV/K and at most 500. Any that it changes by over 5%, or doesn't give, is null, as is an axis's coefficient wherever its conductivity is. So is any mass or power factor that rests on one, or itself changes by over 10%, or whose best doping isn't settled.", "The undoped values hang on the gap, and the coefficient above all on the assumption that electrons and holes have the same relaxation time. At 600 and 900 K the two sets disagree even in its sign, so the bands alone don't settle it. At 300 K they hold only for a perfect crystal, since a real one's defects can outnumber so few carriers.", "A Seebeck coefficient is also null where the Fermi level would lie over 0.5 eV beyond the gap, which wasn't calculated.", "The remaining notes are on the crystal's structure and ground state.", "In r²SCAN, a gap as narrow as this crystal's is often half the real one, or less."]}, "run_times": {"this_property": ["r²SCAN+SOC single point with band energies, 8 runs (20 atoms, 54 k-points): from 34 s (bands at 26 k-points) to 5.4 min (bands at 187 k-points) on 16 vCPUs, summing to 16 min.", "BoltzTraP2, band interpolation and Boltzmann transport, 3 runs (20 atoms, 15 bands): from 18 s to 27 s (both of those: 808 irreducible k-points) on 4 vCPUs (Intel Xeon), summing to 68 s.", "BoltzTraP2, band interpolation and search for valleys (20 atoms, 15 bands, 251 irreducible k-points): 4 s on 4 vCPUs (AMD EPYC).", "Together these used 4.3 vCPU-hours."]}}